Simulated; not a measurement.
{"step": "SiF4* → SiF3* + F*", "covered_by": "Si*, 16 in the cell, or 10.1 a nm²", "face": "PtSi(011)", "about": "Part of a network of reactions for the thermal atomic layer deposition of PtSi on itself. The slab was cut from the crystal at rev-vdW-DF2's lattice (a = 5.657, b = 3.626, c = 5.967 Å), and is 8.2 Å thick, with its lowest 50% of atoms held and Si outermost. In rev-vdW-DF2 it had the lowest surface energy of 37 endings of 9 low-index faces that aren't polar, each in its smallest cell, at chemical potentials midway between those of the film's equilibria with its two neighbouring solids. In rev-vdW-DF2's tests of this slab with Cl, CO and an adatom, a finer k-mesh than the energies' moved an energy of adsorption by up to 0.02 eV (1.4%), and more held layers by 0.11 eV (9.7%), where the percentages are of those energies' mean size.", "method": "Plane-wave PAW DFT in our DFT code. rev-vdW-DF2 made the structures and vibrations, from starts that learned potentials proposed, and r²SCAN+rVV10, optB88-vdW and RPBE are single points on those structures. optB88-vdW is close kin to rev-vdW-DF2, so their agreement shows little. RPBE has no dispersion, so it binds large fragments too weakly, to the slab and to each other. A star marks what is adsorbed. Energies are electronic, with no zero-point energy unless they say so. PET-MAD ran with D3 dispersion. The slab is Pt48Si48, with its lowest 48 atoms held, in a cell of 1.58 nm² by 27.5 Å, with a dipole correction. Its k-mesh is 2×2 shifted for structures and 2×2 shifted for energies, which are extrapolated from a Gaussian smearing of 0.2 eV. Each energy had a search for lower electronic states. rev-vdW-DF2's also tested for a magnet, and the other methods have spin only where it found one. In a bond or a structure the slab's atoms are marked (s) and the layer's (l), and z is from the slab's highest atom under the layer alone. Atoms count as bonded within 1.22 times the sum of their covalent radii plus 0.1 Å, and hollows of different stacking aren't told apart. Wavenumbers are with the slab held still, so by the reduced mass the stretch of a bond to one of its atoms is too low, by up to about half where that atom is much the lighter. The layer is held still too, so the stretch of a heavy atom's bond to one of its light atoms can be several times too low. The layer serves as the surface. Its atoms stay near their places in the lowest arrangement found in which all touch the slab, and none of the slab's moves by over about 1.8 Å. Each energy is taken against that layer alone. Whatever the equation names is added to the whole layer. Whether such a layer would form, or last at a process's temperature, isn't tested here. Each reactant and product is at its lowest found, in a cell of its own with the whole layer. But SiF4* was sought by landing the free molecule, so a lower form may lie behind a barrier. A path may pass through such a form, and the values still count from the given one.", "the_layer_alone_in_rev-vdW-DF2": {"copies_by_their_bonds": {"Si to 2 Pt and 1 Si": 7, "Si to 1 Pt and 1 Si": 6, "Si to 1 Pt": 1, "Si to 1 Pt and 2 Si": 1, "Si to 2 Pt": 1}, "contacts_of_bonding_length_between_copies": {"Si–Si": 17}}, "search": "The learned potential PET-MAD began 18 scans and 40 guesses with the bonds half made, and refined the lowest. DFT tried 3 of its lowest paths, and a lower one may exist. Moves between sites are taken to be faster than the step.", "known_errors": ["Against 15 barriers of small molecules on Ru, Rh, Ir and NiAl, derived from measurements (three are those of functionals that match molecular beams, one of them RPBE), the mean absolute error was 0.41 eV (46% of the mean size) in rev-vdW-DF2, 0.50 (55%) in r²SCAN+rVV10, 0.35 (39%) in optB88-vdW and 0.16 (18%) in RPBE. On average rev-vdW-DF2 put the 7 from the gas 0.56 eV (77%) too low, the 5 splittings on the surface 0.29 eV (31%) too low and the 3 recombinations 0.28 eV (22%) too high. In rev-vdW-DF2, 29 differences between them of over 0.2 eV (0.87 on average) were 58% off, and 86% had the right sign. So rev-vdW-DF2 missed our pass mark (0.2 eV and 25%, with differences under 50% off and 85% right in sign). RPBE met it. Trends between faces are barely tested. No measured case had a halogen, a precursor or a large ligand, or was on Mo or a silicide.", "That check is of clean faces. Among spectators only two values were checked, water's binding among O on Ru and CO's barrier to burning among O on Rh (with 0.44 of a layer, against the measured 0.5), and the mean absolute error was 0.18 eV (20% of the mean size) in rev-vdW-DF2, 0.33 (37%) in r²SCAN+rVV10, 0.18 (21%) in optB88-vdW and 0.27 (30%) in RPBE. These are too few for a pass.", "A lower arrangement may exist. A fragment that is no step's reactant has seldom had such a start.", "Of 161 random states and tops on covered faces, a search twice as long from another seed found one lower by over 0.1 eV for 29 (18%), by 1.12 eV at most, and only a higher one for 25. It found one for 1 of the 2 that had none.", "In 14 random cases with no spin in the narrower cells, VASP's r²SCAN+rVV10 gave the saddles' heights over their two ends within 0.008 eV of this program's on average (1.0% of their mean size), and 0.04 eV at worst."], "outcome": "The top is a saddle that was converged on DFT's forces, with a negative curvature along its mode. DFT relaxations from its two sides gave the structures before and after it. Those could stop at 0.05 eV/Å, so either may be a shelf and no true minimum.", "top_above_the_reactants_eV": {"covered": {"rev-vdW-DF2": 0.8, "r²SCAN+rVV10": 0.87, "optB88-vdW": 0.81, "RPBE": 1.05, "range": "0.25 eV, 28% of their mean size (0.07 eV without RPBE)"}, "clean": {"rev-vdW-DF2": 0.83, "r²SCAN+rVV10": 0.85, "optB88-vdW": 0.84, "RPBE": 1.05}}, "top_above_the_free_molecule_eV": {"covered": {"rev-vdW-DF2": 0.56, "r²SCAN+rVV10": 0.58, "optB88-vdW": 0.48, "RPBE": 1.15, "range": "0.67 eV, 97% of their mean size (0.10 eV without RPBE)", "signs": "agree"}, "clean": {"rev-vdW-DF2": 0.62, "r²SCAN+rVV10": 0.57, "optB88-vdW": 0.54, "RPBE": 1.15}}, "top_above_the_products_eV": {"covered": {"rev-vdW-DF2": 1.5, "r²SCAN+rVV10": 1.58, "optB88-vdW": 1.52, "RPBE": 1.7, "range": "0.20 eV, 13% of their mean size (0.08 eV without RPBE)"}, "clean": {"rev-vdW-DF2": 1.93, "r²SCAN+rVV10": 2.15, "optB88-vdW": 1.9, "RPBE": 2.1}}, "reaction_energy_eV": {"covered": {"rev-vdW-DF2": -0.71, "r²SCAN+rVV10": -0.71, "optB88-vdW": -0.71, "RPBE": -0.64, "range": "0.07 eV, 10% of their mean size (0.00 eV without RPBE)", "signs": "agree"}, "clean": {"rev-vdW-DF2": -1.1, "r²SCAN+rVV10": -1.3, "optB88-vdW": -1.06, "RPBE": -1.05}}, "rise_of_the_top_from_the_clean_face_eV": {"rev-vdW-DF2": -0.06, "r²SCAN+rVV10": 0.01, "optB88-vdW": -0.05, "RPBE": 0.0, "range": "0.07 eV, of values near zero (0.07 eV without RPBE)", "signs": "too near zero to tell"}, "rates": {"about": "By transition-state theory, at kT/h over the highest in free energy of the top and the two sides, with no tunnelling, diffusion or count of equivalent paths. Where two fragments meet, a constant is per site, and is to be multiplied by both coverages. The adsorbate's atoms vibrate harmonically on a rigid slab, with imaginary modes and those under 50 cm⁻¹ raised to that, which understates the entropy of what is loosely bound. They leave out the layer's own vibrations and the entropy of its arrangements.", "°C": [200, 300, 400], "forward": {"rev-vdW-DF2_zero_point_change_to_the_top_eV": -0.04, "rev-vdW-DF2_prefactor_over_the_top_at_300_°C_per_s": "2.8e+11", "log10_rate_constant_per_s": {"rev-vdW-DF2": [3.4, 4.8, 5.8], "r²SCAN+rVV10": [2.6, 4.2, 5.3], "optB88-vdW": [3.3, 4.7, 5.7], "RPBE": [0.6, 2.5, 3.9], "range": [2.8, 2.3, 1.9], "range_without_RPBE": [0.8, 0.6, 0.5]}}, "backward": {"rev-vdW-DF2_zero_point_change_to_the_top_eV": -0.01, "rev-vdW-DF2_prefactor_over_the_top_at_300_°C_per_s": "1.3e+12", "log10_rate_constant_per_s": {"rev-vdW-DF2": [-3.8, -1.0, 1.0], "r²SCAN+rVV10": [-4.6, -1.7, 0.4], "optB88-vdW": [-3.9, -1.1, 0.9], "RPBE": [-5.8, -2.7, -0.5], "range": [2.0, 1.7, 1.5], "range_without_RPBE": [0.8, 0.7, 0.6]}}, "from_the_gas": {"about": "Of an ideal gas that is trapped at every collision, and then either leaves or takes this step, on 15 sites a nm².", "collisions_per_site_and_s_at_10_Pa": [7900.0, 7200.0, 6600.0], "log10_chance_per_collision": {"rev-vdW-DF2": [-9.4, -8.2, -7.3], "r²SCAN+rVV10": [-9.6, -8.4, -7.5], "optB88-vdW": [-8.6, -7.6, -6.8], "RPBE": [-15.7, -13.4, -11.8], "range": [7.1, 5.8, 5.0], "range_without_RPBE": [1.0, 0.8, 0.7]}}}, "in_rev-vdW-DF2": {"apart": {"SiF4*": "no bond to the slab", "F*": "F to 1 Si", "SiF3*": "Si to 1 Si"}, "along_the_path": {"before": {"eV_against_the_top_on_the_structures_mesh": -0.75, "parting_Si2–F5_Å": 1.57, "bonded": "no bond to the slab"}, "top": {"eV_against_the_top_on_the_structures_mesh": 0.0, "parting_Si2–F5_Å": 1.84, "bonded": "Si to 1 Si; F to 1 Si"}, "after": {"eV_against_the_top_on_the_structures_mesh": -0.87, "parting_Si2–F5_Å": 3.62, "bonded": "Si to 1 Si; F to 1 Si"}}, "at_the_top": {"bonds_to_the_slab_Å": {"Si2–Si(l)": [2.4], "F5–Si(l)": [2.21]}, "own_bonds_Å": {"F1–Si2": 1.62, "Si2–F3": 1.6, "Si2–F4": 1.66, "Si2–F5": 1.84}, "bader_charge_e": -0.59, "bader_charges_e": {"F1": -0.86, "Si2": 2.81, "F3": -0.84, "F4": -0.86, "F5": -0.84}, "work_function_eV": {"the_layer_alone": 4.59, "with_it": 5.36}, "wavenumbers_cm-1": "71i 44 45 73 116 152 174 312 344 369 405 443 715 766 896", "structure_Å": "F1 0.00 0.00 3.40; Si2 -0.95 -1.31 3.34; F3 -1.07 -2.13 4.71; F4 -2.37 -0.48 3.47; F5 0.55 -2.29 2.92; Si(l) -1.60 -2.22 1.22; Si(l) 0.86 -2.10 0.75"}}, "notes": ["SiF4* is taken as it lands from the gas, with no full bond from its Si to the slab. A form with one may be much lower, and may be the one in which it lands on another face.", "In RPBE the reactant lies above the free molecule at this structure, so barriers and rates from that state mean little there."], "run_times": ["a search for a fragment's layers with the learned potential PET-MAD (124 atoms): 2,722 s on 16 vCPUs (AMD EPYC).", "anneals by molecular dynamics, and relaxations with a learned potential, and not DFT (112 atoms): 115 s on one shared H100.", "relaxations with a learned potential, and not DFT (112 atoms): 2 s on one shared H100.", "rev-vdW-DF2 relaxation of a slab in our DFT code, 4 runs (112 atoms): 131 to 185 s each on 16 vCPUs (AMD EPYC).", "rev-vdW-DF2 single point on a slab in our DFT code, with a search for lower electronic states, 4 runs (112 to 117 atoms): 41 to 562 s each on 16 vCPUs (AMD EPYC, Intel Xeon).", "a search for a fragment's poses with the learned potential PET-MAD (117 atoms): 1,101 s on 16 vCPUs (Intel Xeon).", "a search for a step's saddles with the learned potential PET-MAD (117 atoms): 1,920 s on 16 vCPUs (AMD EPYC).", "rev-vdW-DF2 search for a saddle and its ends in our DFT code, with the learned potential PET-MAD choosing the steps (117 atoms): 2,841 s on 16 vCPUs (AMD EPYC).", "r²SCAN+rVV10 single point on a slab in our DFT code, with a search for lower electronic states, 2 runs (112 to 117 atoms): 224 to 230 s each on 16 vCPUs (AMD EPYC, Intel Xeon).", "optB88-vdW single point on a slab in our DFT code, with a search for lower electronic states, 2 runs (112 to 117 atoms): 47 to 54 s each on 16 vCPUs (AMD EPYC).", "RPBE single point on a slab in our DFT code, with a search for lower electronic states, 2 runs (112 to 117 atoms): 39 to 48 s each on 16 vCPUs (AMD EPYC, Intel Xeon).", "rev-vdW-DF2 force constants of an adsorbate by finite differences in our DFT code (117 atoms): 863 s on 16 vCPUs (AMD EPYC)."]}